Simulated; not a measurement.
{"film": "amorphous Ga–Sn oxide (Ga:Sn = 1:1)", "defect": "an oxygen vacancy", "series": "Oxygen vacancies in amorphous Ga–Sn oxide (Ga:Sn = 1:1), from site to site", "method": "Plane-wave PAW DFT in our DFT code, at the one k-point (¼, ¼, ¼) and at the film's own fixed lattice. r²SCAN found the structures, with the middle of a smooth cutoff at 330 eV in the searches and then at 540 eV. HSE06, DD-PBE0 and HISS are single points at those structures, at 510 eV. DD-PBE0 has 1/ε∞ = 0.279 of exact exchange, by the film's calculated ε∞, and HISS is a double range-separated hybrid. An even number of electrons was relaxed without spin, and then tested for a lower magnetic state in r²SCAN, but in the hybrids only at saddles with a narrow gap. \"HSE06, relaxed\" is no single point, but has each structure converged again in HSE06. At each charge DFT relaxed starting structures about the site, and for a full shell that stayed there a learned potential proposed more. The lowest form at the site was taken, which needn't be the lowest in the cell. Where hops were searched, it then settled, step by step, into any lower minimum that it reaches with its electrons kept, either over less than 0.2 eV or, if that minimum is no hop away, by a way no higher than its lowest hop. Values are for the settled form unless they say otherwise. A vacancy lies at that O site of the perfect film which is left over when all O are matched to those by the least movement, so it can move while trapped electrons stay on some of the same metals. An ionised one often settles at another site, and its main level then includes that move. Annealing, which wasn't done, would let an ionised one find lower sites and the glass close up further about it, and so raise its levels. Where no other start held two electrons, some moved metals or an O by 1 to 3 Å to make room for them, and how fast such a form arises is unknown. A formation energy has the Fermi level at the conduction edge, counts O from ½O₂ and H from ½H₂ at rest, and has Kumagai and Oba's correction for a charge's images. A level (q/q′) is the Fermi level at which those charges tie. Levels are counted from the same method's conduction edge in the perfect cell, with its atoms at rest, so a negative one is in the gap and a positive one in the band. That edge is at Γ, from a 2×2×2 mesh. Electrons that spread over more than a quarter of the atoms are the band's, and give no value. Atoms' shares and charges, lengths and harmonic wavenumbers are r²SCAN's. A free energy adds the ideal gas and three modes for each atom that comes or goes, and no other change in the film's vibrations or edges. To see whether the glass itself had relaxed, each full shell's form was undone, with any missing O put back in the best of up to 25 holes. A form one hop away wasn't, and may include such a gain. It's the end of one of the lowest few hops, and others may end lower. A metal counts as bonded to O and to H within 2.35 and 2.2 Å for Ga and 2.6 and 2.35 Å for Sn. A bond to O is broken or made if it passes that by 0.15 Å on both sides. Coordinates are in Å from the O, the vacant site, the H or the middle of two H.", "film's_making": "The film is modelled by 6 cubic and periodic cells of 154 atoms, with no surface and no hydrogen of their own. They're fully oxidised (Ga at +3, Sn at +4), so no cation dopes them, and they have no carriers. A learned potential cooled each from a melt, at 30 K/ps from 1,900 to 700 K, at no pressure. Its cations began mixed at random, and cells so small can't show whether they would separate. r²SCAN relaxed the cells to zero pressure, though a cube keeps a shear stress, mostly of 1 to 2 GPa, and aged them: it put a vacancy (neutral, and +2) or a proton at each O, or a hydride beside each metal atom, relaxed, undid that and relaxed again, and kept forms that were over 0.04 eV lower with no O–O or metal–metal bond. A wider search can still find lower ones. A sputtered or ALD film isn't made so, and its structure may differ.", "known_errors": "A random sample of defects was repeated, across some tens of amorphous oxides of In or Sn with various other cations. At the same structures, 34 r²SCAN levels differed in VASP by 0.03 eV, and 70 formation energies by 0.05 (root mean squares; 2 and 4% of the gap). From each method's conduction edge, 136 levels lay on average 0.53 eV higher in r²SCAN than in the RPA with G₀W₀'s edge, and 0.38 higher in HSE06 (20 and 14% of G₀W₀'s gap). DD-PBE0's and HISS's differed from the RPA's by 2 and 4% of it (root mean squares), though their gaps are 19 and 23% wider. None of those was a one-electron level, or that of a hydroxyl's own search. The following tests are of the same methods in amorphous In–Ga–Zn oxides, and not in this film. At 34 sites r²SCAN's search was repeated with twice the effort and another seed. Of their 60 forms, 49 kept their energy within 0.05 eV. Seven came out lower, by up to 0.4 eV (about 30% of r²SCAN's gap), and four higher, by up to 0.75. Forms in five compositions were relaxed again in cells eight times as large, in r²SCAN at the lower cutoff and with no new search. Some bare vacancies then gave their electrons to the band, and fell by 0.4 to 1.5 eV (30% of r²SCAN's gap or more), so the small cell can hold forms that a film wouldn't. They were all three neutral ones whose filled level lay within 0.3 eV of the conduction edge, three of 13 from there to 0.7, and seven of nine at +1 within 0.6, but none of 13 deeper forms. With electrons kept at the defect, 39 levels moved by 0.05 eV (root mean square; 4% of that gap), and 81 formation energies by 0.06, but 20 others, in which more than five atoms move over 0.5 Å, by 0.18 (15%). Where the ionised vacancy barely stays at its site, how far it settles depends on the search. ", "lab_check": "Nothing that this method gives for defects in this film has been checked against measurements. Against six measured amorphous oxides with Sn or Mg, HSE06's gaps were on average 31% too narrow, and HISS's and DD-PBE0's 12 and 15% off (root mean squares). What follows is of the same method in oxides of In, Ga and Zn alone. We found no measured thermodynamic level or formation energy of this defect in an amorphous film, so those and their trends with composition are unchecked. In crystalline ZnO, each method makes the vacancy deep, with no stable +1 charge, as is observed. Its filled level's depth there was 32% (1.0 eV) less than its absorption peak's energy in HSE06, which misses our bar of 0.8 eV, and 9 to 11% less in DD-PBE0 and HISS. With no bar set, 53 neutral vacancies' filled levels in amorphous InGaZnO₄ were compared with the mean optical depths of states in two sorts of transistor, which were put down to vacancies only by comparison with DFT. On average HSE06's were 17 and 31% too shallow, DD-PBE0's 36 and 13% too deep, and HISS's within 15%. HSE06's gap of amorphous InGaZnO₄ is 21% under measured ones, and DD-PBE0's and HISS's are 8 to 9% over.", "cell": {"atoms": "Ga28 Sn28 O98", "side_Å": 12.4, "film's_density_g/cm³": 5.95}, "site": "cell 1, site 95 (GaSn2), an O that was chosen at random, apart from its cell's others", "that_O_in_the_perfect_film": {"its_metals_(and_how_many_O_each_has)": "Sn at 1.99 Å (6 O), Sn at 2.00 Å (6 O), Ga at 2.17 Å (5 O)", "Bader_charge_e": -1.28, "electron's_potential_energy_over_the_mean_at_O_eV": 0.02, "atoms_within_3.5_Å_xyz": "O 0.00 0.00 0.00; Sn -0.76 -1.62 0.87; Sn -0.98 0.88 -1.50; Ga 2.13 -0.32 0.29; O 1.29 -1.62 1.47; O 2.44 0.84 -1.19; O 0.20 2.60 -1.14; O 0.01 -2.83 -0.69; O 0.22 0.15 -3.01; O -2.18 2.14 -0.44; O -2.34 -0.91 1.88; O -2.02 -0.84 -2.26; O 2.75 0.96 1.42"}, "cell's_gap_eV": {"r²SCAN": 1.47, "HSE06": 2.53, "DD-PBE0": 3.52, "HISS": 3.53, "HSE06, relaxed": 2.62}, "calculated_static_permittivity_in_the_correction": 12.2, "charges": [{"charge": "+2", "starting_structures": "28, of which 5 went to another place or bonding", "film's_change": {"furthest_move": "Ga by 1.73 Å", "move_over_0.5_Å": "1 Ga and 1 O", "bonds_broken": "1 Ga–O", "bonds_made": "2 Ga–O"}, "atoms_within_3.5_Å_xyz": "Sn -0.79 -1.76 0.98; Sn -1.07 0.98 -1.66; O 1.14 -1.54 1.49; O 0.21 2.47 -0.99; O -0.11 -2.69 -0.78; O 0.24 0.10 -2.88; O 2.58 0.95 -1.15; O -2.30 -0.77 1.78; O -2.17 2.07 -0.43; O -2.07 -0.76 -2.26", "formation_energy_eV": {"r²SCAN": 4.33, "HSE06": 4.6, "DD-PBE0": 5.5, "HISS": 5.78, "HSE06, relaxed": 4.69}, "of_which_the_images'_correction_in_r²SCAN_eV": 0.49, "a_lower_form_one_hop_away": {"hop": "the vacancy moves", "barrier_in_r²SCAN_eV": 0.59, "formation_energy_eV": {"r²SCAN": 2.92, "HSE06": 3.06, "DD-PBE0": 3.95, "HISS": 4.15, "HSE06, relaxed": 3.16}}}, {"charge": "+1", "starting_structures": "3", "trapped_electrons": {"of_the_highest_filled_level": "Sn with 5 O has 20% (and gains 0.43 e), Sn with 5 O has 16% (and gains 0.36 e)", "closest_of_those_metals": "Sn–Sn at 3.27 Å, against 3.45 in the perfect film"}, "film's_change": {"furthest_move": "Ga by 1.72 Å", "move_over_0.5_Å": "1 Ga and 1 O", "bonds_broken": "1 Ga–O", "bonds_made": "2 Ga–O"}, "trapped_electrons'_Kohn–Sham_level_eV": {"r²SCAN": -1.3, "HSE06": -1.94, "DD-PBE0": -2.85, "HISS": -2.64, "HSE06, relaxed": -1.86}, "formation_energy_eV": {"r²SCAN": 3.54, "HSE06": 3.72, "DD-PBE0": 4.22, "HISS": 4.57, "HSE06, relaxed": 3.76}, "of_which_the_images'_correction_in_r²SCAN_eV": 0.12}, {"charge": "0", "starting_structures": "27", "trapped_electrons": {"of_the_highest_filled_level": "Sn with 5 O has 15% (and gains 0.59 e), Sn with 5 O has 14% (and gains 0.59 e)", "closest_of_those_metals": "Sn–Sn at 2.88 Å, against 3.45 in the perfect film"}, "film's_change": {"furthest_move": "Ga by 0.48 Å"}, "atoms_within_3.5_Å_xyz": "Sn -0.79 -1.38 0.61; Sn -1.10 0.73 -1.33; O 1.31 -1.40 1.16; Ga 2.59 -0.25 0.38; O 0.16 2.47 -0.93; O 2.37 0.83 -1.09; O 0.18 0.06 -2.87; O -0.02 -2.77 -0.81; O -2.32 -0.90 1.90; O -2.29 2.19 -0.43; O -2.13 -0.96 -2.34; O 2.94 1.08 1.54", "trapped_electrons'_Kohn–Sham_level_eV": {"r²SCAN": -1.31, "HSE06": -2.0, "DD-PBE0": -2.91, "HISS": -2.69, "HSE06, relaxed": -2.05}, "formation_energy_eV": {"r²SCAN": 2.51, "HSE06": 2.33, "DD-PBE0": 2.39, "HISS": 2.67, "HSE06, relaxed": 2.33}}], "level_(+2/0)_from_the_conduction_edge_eV": {"r²SCAN": -0.91, "HSE06": -1.13, "DD-PBE0": -1.56, "HISS": -1.55, "HSE06, relaxed": -1.18}, "that_level_with_the_lower_forms_one_hop_away_eV": {"r²SCAN": -0.21, "HSE06": -0.36, "DD-PBE0": -0.78, "HISS": -0.74, "HSE06, relaxed": -0.42}, "stable_charge_at_the_conduction_edge,_before_any_hop": {"r²SCAN": "0", "HSE06": "0", "DD-PBE0": "0", "HISS": "0", "HSE06, relaxed": "0"}, "those_methods_agree_on_it": true, "levels_with_every_charge_at_the_chosen_site_eV": {"(+2/+1)": {"r²SCAN": -0.8, "HSE06": -0.88, "DD-PBE0": -1.28, "HISS": -1.2, "HSE06, relaxed": -0.93}, "(+1/0)": {"r²SCAN": -1.03, "HSE06": -1.38, "DD-PBE0": -1.83, "HISS": -1.9, "HSE06, relaxed": -1.43}}, "correlation_energy_U_there,_the_second_electron's_level_less_the_first's_eV": {"r²SCAN": -0.23, "HSE06": -0.5, "DD-PBE0": -0.55, "HISS": -0.7, "HSE06, relaxed": -0.5}, "notes": ["At charge +2, the film doesn't go back once the defect is undone, but in r²SCAN stays 0.23 eV over where it began.", "At charge +1, the program warns of unconfirmed_state in HSE06, DD-PBE0, HISS and relaxed HSE06."], "note_on_the_runs": "A run of rough relaxations has up to four, with the time of all and the steps of the longest.", "run_times": ["rough r²SCAN relaxations of a search, in our DFT code, 27 runs (153 to 154 atoms): 84 to 1,103 s each on 4 vCPUs (AMD EPYC, Intel Xeon).", "relaxations with a learned potential, and not DFT, 2 runs (153 atoms): 5 to 6 s each on one shared H100.", "r²SCAN relaxation and single point, in our DFT code, 5 runs (153 to 154 atoms): 116 to 520 s each on 8 vCPUs (AMD EPYC, Intel Xeon).", "single points in HSE06, DD-PBE0, HISS, with the search for lower states, in our DFT code, 4 runs (153 to 154 atoms): 638 to 8,507 s each on 16 vCPUs (AMD EPYC, Intel Xeon).", "HSE06 relaxation and single point, in our DFT code, 4 runs (153 to 154 atoms): 313 to 1,966 s each on 16 vCPUs (AMD EPYC).", "the molecule O₂ in each method, in our DFT code (2 atoms): 69 s on one H200.", "r²SCAN force constants by finite differences, in our DFT code (154 atoms): 236 s on 8 vCPUs (Intel Xeon).", "single points in r²SCAN, HSE06, DD-PBE0, HISS, with the search for lower states, in our DFT code (154 atoms): 1,851 s on 32 vCPUs (AMD EPYC).", "single points in HSE06, with the search for lower states, in our DFT code (154 atoms): 43 s on one H100."]}